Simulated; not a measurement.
{"formula": "Na2ZrOsO6", "space_group": "Fm-3m", "property": "electric field gradients and quadrupole couplings", "method": {"name": "r²SCAN", "program": "dft", "known_error": "In our tests on 74 crystals, none a known magnet or with a U, 83 quadrupole couplings lay typically 10% from the measured ones, but small ones can be far off, and in four salts with nearly degenerate d orbitals Fe's Mössbauer splittings were mostly 1.6 to 3 times too large."}, "notes": ["The gradients are for atoms at rest. Vzz is the tensor's principal value of largest size. A coupling is the size of eQVzz/h, for the isotope's tabulated quadrupole moment Q (Stone, IAEA, INDC(NDS)-0833, 2021).", "Spin–orbit coupling is left out, which can move the gradients at and beside Os. In our tests it moved some heavy elements' by next to nothing, and Bi's in Bi₂Se₃ by over half.", "The gradients are those of the magnetic state, whose order, uneven filling of the orbitals or slight distortion can give a site a gradient or an asymmetry that the structure's symmetry forbids. Where it makes a site's atoms differ, the largest is given. An NQR line leaves out the hyperfine field of that order, which would split it.", "The remaining notes are on the crystal's structure and ground state.", "Without a U, r²SCAN can turn an insulating oxide or halide with moments into a metal.", "The magnetic orders were compared without spin–orbit coupling, which is strong on Os, and can change which is lowest.", "r²SCAN can give a metal moments that are too large, or that the real one lacks, and can choose the wrong order."], "caution": "Some of these results are doubtful; see the notes after them.", "structure": {"cell": {"a": 7.919}, "sites": [["Na", "8c", 0.25, 0.25, 0.25], ["Zr", "4a", 0, 0, 0], ["Os", "4b", 0.5, 0.5, 0.5], ["O", "24e", 0.2607, 0, 0]], "relaxed_in": "r²SCAN", "starting_structure": "a calculated one from the Open Quantum Materials Database"}, "values": {"sites": {"Na": {"Vzz_1e21_V_per_m2": 0.0}, "Zr": {"Vzz_1e21_V_per_m2": 0.04, "asymmetry": 0.0, "isotope": "91Zr", "quadrupole_coupling_size_MHz": 0.187, "highest_NQR_line_MHz": 0.056}, "Os": {"Vzz_1e21_V_per_m2": null}, "O": {"Vzz_1e21_V_per_m2": 4.13, "asymmetry": 0.04, "Vzz_axis": "along ⟨100⟩ (along its bonds to Os and Zr)", "isotope": "17O", "quadrupole_coupling_size_MHz": 2.56, "highest_NQR_line_MHz": 0.767}}}, "ground_state": {"method": "r²SCAN", "program": "dft", "energy_above_hull_meV_per_atom": 36, "magnetic_order": "antiferromagnetic"}, "notes_on_the_results": {"notes": ["In 10²¹ V/m², Vzz comes out as −0.95 (asymmetry 0.00) at Os. That isn't given as a value, since this run lacks the harder PAW data that we use for that element.", "Among the atoms of O, Vzz lies along 3 different directions.", "By Löwdin's projections, O's p orbital along the axis of Vzz holds 1.57 electrons, and the two across it 1.71 each on average. These counts move charge from anions to cations, so they compare only between sites with like neighbours, and to about 0.03 electron. In our tests an imbalance of under 0.2 electron followed the gradient poorly.", "At Zr, a coarser mesh of k-points may change the gradient by up to a quarter, or by 0.04 × 10²¹ V/m² where it is small."]}, "run_times": {"this_property": ["r²SCAN single point with electric field gradients, 2 runs (20 atoms, spin-polarised): 15 s (392 k-points) and 24 s (864 k-points) on 16 vCPUs (AMD EPYC).", "r²SCAN single point (20 atoms, 512 k-points, spin-polarised): 24 s on 16 vCPUs (AMD EPYC).", "Together these used 17 vCPU-minutes."]}}